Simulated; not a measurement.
{"formula": "MoGe", "space_group": "P2_13", "property": "Bader charges", "method": {"name": "r²SCAN, with Bader's analysis of the density", "program": "our DFT code", "known_error": "In our tests on over 100 crystals, our DFT code's and VASP's mean charges of an element differed by 0.01 e in the median, and by about 0.3 e at most, in perchlorates, where our DFT code's match a calculation with all the electrons."}, "notes": ["A Bader charge is not an oxidation state: in a salt it's usually smaller, and in an alloy it also counts how the atoms share the space.", "Our own script averages the atoms' charges, and gives any maximum of the density on a bond between two like atoms of a non-metal or metalloid to those atoms.", "Electrons between the atoms, as in an electride, count as an atom's unless the density has a maximum there."], "values": {"mean_charges_e": {"Mo": 0.4, "Ge": -0.4}, "mean_basin_volumes_Å3": {"Mo": 15.2, "Ge": 15.5}}, "structure": {"cell": {"a": 4.971}, "sites": [["Mo", "4a", 0.1138, 0.1138, 0.1138], ["Ge", "4a", 0.4028, 0.4028, 0.4028]], "relaxed_in": "r²SCAN", "starting_structure": "a calculated one from the Alexandria database"}, "ground_state": {"method": "r²SCAN", "program": "our DFT code", "energy_above_hull_meV_per_atom": 73, "magnetic_order": "none"}, "run_times": {"this_property": ["Our DFT code, r²SCAN single point with Bader charges (8 atoms, 686 k-points): 31 s on 4 vCPUs (AMD EPYC)."]}}